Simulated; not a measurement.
{"formula": "CdGeP2", "space_group": "I-42d", "property": "relaxed structure and ground state", "method": {"name": "PBEsol", "program": "dft", "in_general": "The crystal is relaxed with density functional theory in a plane-wave PAW code, using PBEsol, a GGA functional, with spin. DFT starts from a learned potential's guess (PET-MAD or PET-OMat) where that lies near the starting structure, and from the starting structure too where the guess goes far. A few collinear magnetic orders are tried wherever a moment survives, and the relaxation keeps the starting symmetry unless such an order lowers it. All this is at 0 K, for perfectly ordered crystals, without zero-point energy, spin–orbit coupling, a Hubbard U or long-range dispersion forces."}, "structure": {"cell": {"a": 5.713, "c": 10.839}, "sites": [["Cd", "4a", 0, 0, 0], ["Ge", "4b", 0, 0, 0.5], ["P", "8d", 0.2798, 0.25, 0.125]], "relaxed_in": "PBEsol", "starting_structure": "a measured one from the Crystallography Open Database", "before_relaxation": {"space_group": "I-42d", "cell": {"a": 5.738, "c": 10.765}, "sites": [["Cd", "4a", 0, 0, 0], ["Ge", "4b", 0, 0, 0.5], ["P", "8d", 0.2839, 0.25, 0.125]]}}, "values": {"volume_Å3_per_atom": 22.11, "density_g_per_cm3": 4.64, "formation_energy_eV_per_atom": -0.101, "band_gap_eV": 0.82, "least_direct_gap_eV": 0.82, "magnetic_order": "none"}, "measured": ["Measured at an unlisted temperature: a = 5.738 Å and c = 10.765 Å (Zeitschrift für Kristallographie 155, 319, 1981; COD 8103559). The relaxed volume is 0.2% smaller. In the measured cell, the relaxed fractional coordinates put every atom within 0.03 Å of its measured place."], "notes_on_the_results": {"notes": ["Relaxed CdGeP₂: space group I-42d, 8 atoms in the primitive cell, 22.11 Å³ per atom, 4.64 g/cm³", "Neighbours: Cd has 4 P at 2.54 Å [CdP₄ tetrahedron, angles 107 to 115°]. Ge has 4 P at 2.34 Å [GeP₄ tetrahedron]. P has 2 Ge at 2.34 Å and 2 Cd at 2.54 Å. The shortest Cd–Cd distance is 3.94 Å, Cd–Ge 3.94 Å and Ge–Ge 3.94 Å.", "Formation energy: −0.101 eV per atom, from hcp Cd (space group P6_3/mmc), Ge (space group Fd-3m) and black P (space group Cmce; measured enthalpies start from red P or else from white P, which lies higher).", "Magnetism: no moments survive from a start with parallel spins.", "Band gap (PBEsol): 0.82 eV, direct, at Γ."]}, "run_times": {"this_calculation": ["PBEsol single point, 3 runs (8 atoms): from 4 s (256 k-points) to 5 s (245 k-points) on 4 vCPUs (AMD EPYC), summing to 14 s.", "PBEsol relaxation (8 atoms, 5×5×5 k-mesh, 4 steps): 10 s on 4 vCPUs (AMD EPYC).", "PBEsol single point with band energies, 2 runs (8 atoms, 147 k-points): 8 s (bands at 3 k-points) and 30 s (bands at 90 k-points) on 4 vCPUs (Intel Xeon).", "Together these used 4.1 vCPU-minutes."]}}